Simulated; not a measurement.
{"formula": "RbLi(NH2)2", "space_group": "Pnma", "property": "Seebeck coefficient against doping and temperature", "of": {"carriers": "electrons"}, "method": {"name": "Boltzmann equation at a constant relaxation time, on HSE06's bands with spin–orbit coupling, as our own script fitted them to its levels and r²SCAN's", "program": "The DFT code and BoltzTraP2 26.3.1", "known_error": "In our only tests with gaps over 1 eV in r²SCAN, on three oxides and TiCoSb, whose gaps reach 2.2 eV, it fell short of all 14 measured coefficients, typically by a third. Our checks add no k-points between the lines that a note describes, so a value can occasionally be off by several times what they show, above all where many bands cross near an edge, as in a supercell."}, "notes": ["Each mass is that of one parabolic band with as many electrons and the same conductivity or Seebeck coefficient.", "The values without an axis are for grains of all orientations side by side.", "While one sign of carrier conducts, the coefficient depends on how the relaxation time changes with energy, and not on its length. The second set of values has scattering in proportion to the density of states, which in doped crystals missed measurements by more, nearly always falling short, and sometimes had the wrong sign.", "The highest power factor is sought among the dopings of 10¹⁷ to 10²¹ per cm³ that give the coefficient the carriers' own sign, and leave the Fermi level within 0.5 eV of the gap.", "Doping only moves the Fermi level in the static crystal's bands, which is crude at 10²¹ per cm³. Phonon drag and polarons are left out, and whether the crystal can be so doped or so heated isn't calculated.", "The remaining notes are on the crystal's structure and ground state.", "The gap in r²SCAN+rVV10 is typically 20 to 30% too narrow, by our tests."], "caution": "Some of these results are doubtful; see the notes after them.", "structure": {"cell": {"a": 7.62, "b": 3.788, "c": 11.358}, "sites": [["Rb", "4c", 0.1282, 0.25, 0.2412], ["Li", "4c", 0.3837, 0.25, 0.5004], ["N", "4c", 0.1158, 0.25, 0.9092], ["N", "4c", 0.1564, 0.25, 0.6087], ["H", "4c", 0.1247, 0.25, 0.8193], ["H", "4c", 0.2442, 0.25, 0.9354], ["H", "8d", 0.092, 0.0418, 0.5707]], "relaxed_in": "r²SCAN+rVV10", "starting_structure": "a calculated one from the Materials Project"}, "values": {"net_doping_per_cm3": [1e+18, 1e+19, 1e+20, 1e+21], "seebeck_coefficient_microvolt_per_K": {"300 K": [-398, -207, -66, null], "600 K": [-488, -293, -121, null], "900 K": [-543, -346, -163, null]}, "seebeck_coefficient_with_scattering_by_density_of_states_microvolt_per_K": {"300 K": [-352, -166, -41, null], "600 K": [-440, -246, -83, null], "900 K": [-491, -295, -117, null]}, "seebeck_coefficient_by_axis_microvolt_per_K": {"a": {"300 K": [-397, -207, -65, null], "600 K": [-488, -292, -120, null], "900 K": [-541, -344, -161, null]}, "b": {"300 K": [-398, -208, -67, null], "600 K": [-490, -294, -122, null], "900 K": [-544, -348, -165, null]}, "c": {"300 K": [-397, -207, -66, null], "600 K": [-488, -292, -120, null], "900 K": [-542, -345, -163, null]}}, "conductivity_over_relaxation_time_1e18_per_ohm_m_s": {"300 K": [0.058, 0.58, 5.5, null], "600 K": [0.056, 0.56, 5.3, null], "900 K": [0.054, 0.54, 5.2, null]}, "conductivity_over_relaxation_time_by_axis_1e18_per_ohm_m_s": {"a": {"300 K": [0.055, 0.55, 5.1, null], "600 K": [0.053, 0.53, 5.0, null], "900 K": [0.051, 0.51, 4.9, null]}, "b": {"300 K": [0.061, 0.61, 5.8, null], "600 K": [0.059, 0.59, 5.7, null], "900 K": [0.058, 0.58, 5.6, null]}, "c": {"300 K": [0.058, 0.57, 5.4, null], "600 K": [0.056, 0.55, 5.3, null], "900 K": [0.053, 0.53, 5.1, null]}}, "fermi_level_above_the_conduction_band_bottom_eV": {"300 K": [-0.05, 0.02, 0.16, null], "600 K": [-0.16, -0.04, 0.14, null], "900 K": [-0.29, -0.11, 0.12, null]}, "conductivity_mass_in_electron_masses": {"300 K": [0.49, 0.49, 0.52, null], "600 K": [0.5, 0.51, 0.53, null], "900 K": [0.52, 0.52, 0.54, null]}, "seebeck_mass_in_electron_masses": {"300 K": [0.47, 0.48, 0.49, null], "600 K": [0.48, 0.48, 0.49, null], "900 K": [0.49, 0.49, 0.5, null]}, "highest_power_factor_over_relaxation_time_1e10_W_per_m_K2_s": {"300 K": 2.8, "600 K": 7.9, "900 K": 14}, "doping_at_that_power_factor_per_cm3": {"300 K": 3e+19, "600 K": 9e+19, "900 K": 1e+20}, "seebeck_coefficient_at_that_power_factor_microvolt_per_K": {"300 K": -130, "600 K": -131, "900 K": -137}, "gap_of_these_bands_eV": 4.11}, "ground_state": {"method": "r²SCAN+rVV10", "program": "dft", "energy_above_hull_meV_per_atom": 0, "magnetic_order": "none"}, "notes_on_the_results": {"notes": ["The bands are r²SCAN's, corrected by a fit to HSE06's own levels at 38 k-points. Near the edges the fit misses a point that is left out of it by about 1 meV, on average.", "The bands have a gap of 4.11 eV, against a gap of 3.24 eV in r²SCAN with spin–orbit coupling.", "Within 0.3 eV of their bottom, the conduction bands have minima at Γ (one valley).", "The sums count the calculated bands' states within 1.2 eV of the band edges, with BoltzTraP2's limit on the Fermi function's argument (fd._FD_XMAX) set to 60. For the second set, our script finds the mean squared velocity at each energy in bins of 0.005 meV, on up to eight randomly shifted k-meshes.", "BoltzTraP2 interpolated the bands from 468 k-points that symmetry leaves distinct, and misses further points near the edges by about 1 meV. The crystal's lattice planes lie up to 11.4 Å apart, so each k-point near a band edge was put on a line of 16 across the zone, at right angles to those planes. As a check, the sums were repeated with lines of half as many, and with a Fourier series that is smoother from one line to the next, each time with other random shifts. That changes the given tables of Seebeck coefficients and conductivities by 2% or less, with a coefficient's size taken as at least 86 μV/K and at most 500.", "A null Seebeck coefficient at one doping is where the Fermi level would lie over 0.5 eV beyond the gap, which wasn't calculated."]}, "run_times": {"this_property": ["r²SCAN single point (32 atoms, 24 k-points): 9 s on 4 vCPUs (AMD EPYC).", "r²SCAN single point (32 atoms, 120 k-points): 9 s on 16 vCPUs (AMD EPYC).", "r²SCAN single point with band energies (32 atoms, 24 k-points, bands at 70 k-points): 9 s on 16 vCPUs (AMD EPYC).", "r²SCAN single point with band energies, 2 runs (32 atoms, 24 k-points): 11 s (bands at 6 k-points) and 13 s (bands at 9 k-points) on 4 vCPUs (AMD EPYC).", "r²SCAN+SOC single point with band energies, 4 runs (32 atoms, 24 k-points): from 9 s (bands at 8 k-points) to 53 s (bands at 69 k-points) on 16 vCPUs (AMD EPYC), summing to 98 s.", "Gaussian-process model of a hybrid's correction to the bands, 3 runs: 1 s each on 4 vCPUs (AMD EPYC), summing to 3 s.", "HSE06+SOC single point with band energies, 2 runs (32 atoms, 18 k-points, light settings): 84 s (bands at 12 k-points) and 2.1 min (bands at 18 k-points) on 16 vCPUs (AMD EPYC).", "r²SCAN+SOC single point with band energies, 3 runs (32 atoms, 24 k-points): from 93 s to 2.6 min (both of those: bands at 123 k-points) on 16 vCPUs (Intel Xeon), summing to 5.8 min.", "BoltzTraP2, band interpolation and Boltzmann transport, 3 runs (32 atoms, 10 bands): from 11 s (252 irreducible k-points) to 17 s (468 irreducible k-points) on 4 vCPUs (AMD EPYC), summing to 40 s.", "BoltzTraP2, band interpolation and search for valleys (32 atoms, 10 bands, 104 irreducible k-points): 2 s on 4 vCPUs (AMD EPYC).", "Together these used 3.1 vCPU-hours."]}}